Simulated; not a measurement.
{"formula": "SiP2", "space_group": "Pbam", "property": "doping limits", "method": {"name": "r²SCAN+rVV10 supercells of the charged native defects, at one k-point, corrected for their size, and set against HSE06's band edges", "program": "VASP 6.6.1, with our DFT code for the band edges and the permittivity, and pydefect 0.10.1 for the correction", "known_error": "Where two crystals' limits differed by 0.75 eV or more, the one with the lower value had reached the higher measured carrier density in 26 of 26 p-type pairs, mostly against three oxides, and 36 of 47 n-type ones, and in wide gaps the limits can be too hopeful by 0.7 eV or more."}, "notes": ["A limit is the Fermi level at which the first of these native defects costs nothing, and says nothing of whether a dopant dissolves or is shallow.", "The remaining notes are on the crystal's structure and ground state.", "The gap in r²SCAN+rVV10 is typically 20 to 30% too narrow, by our tests."], "values": {"host_band_gap_eV": 1.88, "p_type_limit_above_valence_band_eV": 0.18, "n_type_limit_below_conduction_band_eV": -0.66, "growth_for_these_limits": "the best for each doping"}, "structure": {"cell": {"a": 9.917, "b": 14.535, "c": 3.439}, "sites": [["Si", "4g", 0.093, 0.1505, 0], ["Si", "4h", 0.1895, 0.7661, 0.5], ["P", "4g", 0.1709, 0.2959, 0], ["P", "4g", 0.2277, 0.5529, 0], ["P", "4h", 0.0422, 0.8849, 0.5], ["P", "4h", 0.1109, 0.6145, 0.5]], "relaxed_in": "r²SCAN+rVV10", "starting_structure": "a calculated one from the Materials Project"}, "ground_state": {"method": "r²SCAN+rVV10", "program": "our DFT code", "energy_above_hull_meV_per_atom": 23, "magnetic_order": "none"}, "notes_on_the_results": {"notes": ["The limits are from vacancies of Si and P; interstitial Si and P; the antisites Si on P and P on Si. Of the sites of P, only three were calculated. Net charges are in brackets, with any spin. The elements' usual charges are no guide here, so each is taken with its electrons paired at growing charges of both signs, up to one that is too great for it, and beyond 4 only as far as its ions' full charges lead. Unpaired electrons are tried where one of those states has a level for them. A listed state needn't be the defect's stable one anywhere in the gap, and at a high charge may include carriers that the host traps beside it. A defect that rebuilds its bonds in a way that wasn't calculated may cost less, which would make a limit too hopeful. The supercell has 72 atoms, and its images lie 9.9 Å apart. There, at one mean-value k-point, away from Γ, VASP relaxed 141 defect structures with PBEsol, and then, with r²SCAN+rVV10, each defect's best at each charge that it held. A relaxation stops, often at its first step in the second functional, once it is predicted to gain under 4 meV more in the first or 8 meV in the second, and that gain is counted. One that runs out of steps may have up to 50 meV left. The size correction (after Kumagai and Oba) uses a static permittivity of 7.4 to 10.9 by axis.", "Aligned by the mean electrostatic potential, HSE06's valence-band top lies 0.30 eV below r²SCAN+rVV10's, and its conduction-band bottom 0.17 eV above r²SCAN+rVV10's, whose gap is 1.41 eV with the supercell's settings. The chemical potentials are bounded by the crystal's competing phases, calculated in our DFT code with r²SCAN+rVV10 at 0 K. Any lower form of its own formula is ignored.", "p-type limit: 0.18 eV, counted from the valence-band top into the gap. With the Fermi level there, P on Si (+) costs nothing. By HSE06's edges that is too near the edge to tell whether p-type doping is hindered. This is in the growth that favours p-type doping most, with chemical potentials, counted from the elements at 0 K, of −0.24 eV for Si and −0.10 eV for P, in equilibrium with solid SiP from the Materials Project.", "In that growth, with the Fermi level at the valence-band top, the formation energies, in the order in which the donors would pin it, are −0.18 eV for P on Si (+), 0.58 eV for interstitial Si (2+), 1.14 eV for interstitial P (3+), 0.93 eV for interstitial P (2+, spin 1/2), 0.87 eV for Si on P (+), 1.07 eV for interstitial P (+), 2.27 eV for the Si vacancy (2+), 6.80 eV for interstitial Si (4+), 1.87 eV for interstitial Si (+, spin 1/2), 5.78 eV for interstitial Si (3+, spin 1/2) and 2.07 eV for the P vacancy (+). Where a defect costs more at a greater charge, by these energies it never takes that charge with the Fermi level in the gap. For a lower form of the P vacancy (+), the P vacancy (3+) and Si on P (3+) there is only a rough estimate from PBEsol, by which each would pin the Fermi level later. P on Si (+) has 4 P at 2.19 to 2.24 Å, where Si had 4 P at 2.24 to 2.27 Å.", "n-type limit: −0.66 eV, counted from the conduction-band bottom into the gap, and so inside the band. Only with the Fermi level there would Si on P (−) cost nothing. This is in the growth that favours n-type doping most, with chemical potentials, counted from the elements at 0 K, of −0.45 eV for Si and 0.00 eV for P, in equilibrium with elemental P.", "In that growth, with the Fermi level at the conduction-band bottom, the formation energies, in the order in which the acceptors would pin it, are 0.66 eV for Si on P (−), 1.61 eV for the Si vacancy (2−), 2.46 eV for the Si vacancy (3−, spin 1/2), 2.50 eV for the P vacancy (3−), 3.50 eV for the Si vacancy (4−), 1.00 eV for P on Si (−), 1.31 eV for interstitial P (−), 2.66 eV for interstitial Si (2−), 1.70 eV for the P vacancy (−), 2.02 eV for the Si vacancy (−, spin 1/2) and 2.48 eV for interstitial Si (−, spin 1/2). Where a defect costs more at a greater charge, by these energies it never takes that charge with the Fermi level in the gap. Si on P (−) has 2 P at 2.35 Å and 1 Si at 2.41 Å, where P had 2 P at 2.26 Å and 1 Si at 2.34 Å, and lies 0.3 Å off the site.", "The Si vacancy (4+), the Si vacancy (+), the Si vacancy (3+), Si on P (5+), P on Si (3+) and P on Si (2+) are left out, since each doesn't hold that charge here, and takes electrons from the valence band or from distant atoms. The P vacancy (2−), interstitial Si (4−), interstitial Si (3−), interstitial P (3−), interstitial P (2−), Si on P (3−), Si on P (2−), P on Si (3−) and P on Si (2−) are left out, since each doesn't hold that charge here, and gives electrons to the conduction band or to distant atoms. Whether a defect holds a charge was tested only in PBEsol or r²SCAN, so a state that is left out might be held with the Fermi level between r²SCAN's band edge and HSE06's. Both limits lie beyond r²SCAN's own band edges, so such a state could pin the Fermi level sooner. A hole or an electron in a wide orbital that is made of a band's own states is taken to move with that band's edge from r²SCAN to HSE06. The formation energies above include that change, which is 0.60 eV for interstitial Si (4+), 0.17 eV for interstitial Si (+, spin 1/2) and 0.34 eV for the Si vacancy (4−).", "The remaining notes are on the crystal's structure and ground state.", "The crystal lies 23 meV per atom above another structure of this formula, a measured one (COD 8104412) in space group Pa-3, whose strongest bonds, judged by their lengths, form a three-dimensional network."]}, "run_times": {"this_property": ["Our DFT code, r²SCAN single point (24 atoms, 20 k-points): 10 s on 4 vCPUs (AMD EPYC).", "Our DFT code, r²SCAN single point (24 atoms, 84 k-points): 7 s on 16 vCPUs (AMD EPYC).", "Our DFT code, r²SCAN single point with band energies, 2 runs (24 atoms, 20 k-points): 8 s (bands at 24 k-points) and 10 s (bands at 43 k-points) on 16 vCPUs (AMD EPYC).", "Our DFT code, r²SCAN single point with band energies, 2 runs (24 atoms): 11 s (20 k-points, bands at 7 k-points) and 17 s (42 k-points, bands at 4 k-points) on 4 vCPUs.", "Our DFT code, HSE06 single point with band energies (24 atoms, 32 k-points, bands at 4 k-points): 3.3 min on 32 vCPUs (Intel Xeon).", "Our DFT code, r²SCAN DFPT Γ-point phonons, permittivity and Born charges with their ground state (24 atoms, 60 k-points, further k-points of its own for the field's response): 89 s on 16 vCPUs (AMD EPYC).", "pydefect, finite-size charge corrections, 163 runs: 2 to 4 s each on 4 vCPUs, summing to 5.9 min.", "Its runs, timed or not, include those on the perfect crystal, and any on an element, but not those behind its hull of competing phases."]}}